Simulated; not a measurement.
{"formula": "ZrO2", "space_group": "Fm-3m", "property": "the optical frequencies, with the atoms that move in each", "method": {"name": "lattice dynamics at Γ, starting from the crystal as relaxed in r²SCAN0", "program": "our DFT code", "run_in": "r²SCAN0", "as_run": ["Our DFT code calculated the vibrations at Γ by perturbation theory in r²SCAN0, for the relaxed crystal."], "in_general": "The harmonic frequencies at the zone centre of the primitive cell are calculated in the ground state's own method and magnetic order, for a metal or an insulator. They leave out the longitudinal shift, anharmonicity and the rest of the zone, so they can't show that a crystal is stable. Against 15 or more crystals' measurements, r²SCAN's and HSE06's highest frequency was typically 2 or 3% off, more if soft. Our DFT code gives the force constants, or VASP the forces on displaced atoms, from which our own scripts take them. The scripts impose the crystal's symmetry and the acoustic sum rule, and find the modes.", "caveats": ["Pure ZrO₂ is cubic only when very hot. Cubic crystals measured at room temperature usually hold Y or Ca, with O vacancies. This is the pure oxide."]}, "notes": ["Our DFT code calculated the vibrations at Γ by perturbation theory in r²SCAN0, for the relaxed crystal."], "structure": {"cell": {"a": 5.061}, "sites": [["Zr", "4a", 0, 0, 0], ["O", "8c", 0.25, 0.25, 0.25]], "relaxed_in": "r²SCAN0", "starting_structure": "a measured one from the Crystallography Open Database"}, "values": {"lowest_optical_vibration_at_Γ_in_cm⁻¹": 266, "highest_vibration_at_Γ_without_the_longitudinal_shift_in_cm⁻¹": 594}, "notes_on_the_results": {"notes": ["Optical vibrations at Γ in cm⁻¹, each with the element that has the largest share of its kinetic energy: 266 (×3, 74% O), 594 (×3, 100% O). In a polar crystal these are the transverse frequencies.", "Each element's frequency in cm⁻¹, if one of its atoms moved in every primitive cell, all in step, with the other atoms held, as a root mean square over sites and directions: Zr 135 and O 450. That leaves out the forces between an atom and its own copies, the nearest 3.6 Å away, so an atom that moved alone could be far faster. The root mean square of all the frequencies at Γ, with the three acoustic ones as zero, is 376 cm⁻¹."]}, "run_times": {"this_calculation": ["Our DFT code, r²SCAN0 DFPT Γ-point phonons with their ground state (3 atoms, 7×7×7 k-mesh): 84 s on 16 vCPUs (Intel Xeon)."]}}